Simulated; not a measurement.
{"formula": "Y3ReO7", "space_group": "C222_1", "property": "orbital make-up of the electronic states", "method": {"name": "r²SCAN, with Löwdin's projections of the states", "program": "our DFT code", "known_error": "In our tests on 61 crystals, our DFT code and VASP agreed within 0.05 eV on a centre and 1 point on a share nine times in ten, but another choice of orbitals often changes a share by 10 to 60% of itself, and typically moves a centre by 0.1 eV, or by 0.3 for an early metal's d and 0.7 for a metal's p."}, "notes": ["Our DFT code projects the states on free atoms' orbitals, made orthogonal by Löwdin's method, and our own script averages over energy, so counts and shares are approximate.", "A shell's centre is the mean energy of the middle 80% of its filled states, over all its element's atoms, and its marks are the means around their 10% and 90% points. Its count includes its share of the bonds, so a formally empty shell has one too.", "What a shell has below the lowest energy that is counted, as in the 2s bands of N, O and F, is left out, so its count can be short.", "Energies are from the valence-band top, and states are counted down to −12 eV. A shell may have gaps between its marks, so its centre is a mean and needn't be a level. Weight in a distant band can pull a mark far out, and the centre too.", "The shares of the highest filled and the lowest empty state are means over any states that are degenerate with them. Those within 0.3 eV can differ, since a flatter band nearby can outweigh that state.", "The rest of the states lies in shells that aren't named, such as most elements' outer s, or in no orbital, as between the atoms. Most metals' empty p shells aren't projected on, so their neighbours' counts and shares take in part of that weight.", "The d shell of Y is wide enough to take in part of the neighbours' states, so its weight in the filled states can be too high.", "These states are calculated without spin–orbit coupling, which would split Re 5d.", "The remaining notes are on the crystal's structure and ground state.", "The magnetic orders were compared without spin–orbit coupling, which is strong on Re, and can change which is lowest.", "r²SCAN can choose the wrong magnetic order, or give one to a crystal that really has none."], "caution": "The crystal's structure or ground state is in some doubt; see the notes after the results.", "structure": {"cell": {"a": 7.478, "b": 10.467, "c": 7.395}, "sites": [["Y", "4a", 0.0379, 0, 0], ["Y", "8c", 0.2321, 0.2676, 0.7569], ["Re", "4a", 0.502, 0, 0], ["O", "4b", 0, 0.13, 0.25], ["O", "4b", 0, 0.5727, 0.25], ["O", "4b", 0, 0.8631, 0.25], ["O", "8c", 0.1748, 0.3705, 0.038], ["O", "8c", 0.2029, 0.378, 0.4762]], "relaxed_in": "r²SCAN", "starting_structure": "a calculated one from the Materials Cloud three-dimensional crystals database, as copied in the data set Massive Atomic Diversity"}, "values": {"filled_shells": {"Y 4d": {"electrons_per_atom": 1.1, "centre_eV": -4.49, "lower_mark_eV": -6.6, "upper_mark_eV": -3.0}, "Re 5d": {"electrons_per_atom": 4.3, "centre_eV": -4.75, "lower_mark_eV": -7.3, "upper_mark_eV": -0.2}, "O 2p": {"electrons_per_atom": 4.9, "centre_eV": -4.18, "lower_mark_eV": -6.6, "upper_mark_eV": -2.7}}, "shares_within_0.3_eV_of_the_valence_band_top_percent": {"Re 5d": 60, "O 2p": 33, "Y 4d": 4, "the rest": 3}, "shares_within_0.3_eV_of_the_conduction_band_bottom_percent": {"Re 5d": 60, "O 2p": 30, "Y 4d": 7, "the rest": 3}, "shares_of_the_highest_filled_state_percent": {"Re 5d": 58, "O 2p": 36, "Y 4d": 2, "the rest": 3}, "shares_of_the_lowest_empty_state_percent": {"Re 5d": 63, "O 2p": 23, "Y 4d": 11, "the rest": 3}}, "ground_state": {"method": "r²SCAN", "program": "our DFT code", "energy_above_hull_meV_per_atom": 24, "magnetic_order": "antiferromagnetic"}, "notes_on_the_results": {"notes": ["The remaining notes are on the crystal's structure and ground state.", "Without a U, the gap in r²SCAN of a compound with moments on an open d shell can be several times too narrow."]}, "run_times": {"this_property": ["Our DFT code, r²SCAN single point with density of states (22 atoms, 100 k-points, 648-point k-mesh for the density of states, spin-polarised): 4.7 min on 16 vCPUs (AMD EPYC)."]}}